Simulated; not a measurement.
{"formula": "VCuAl2", "space_group": "P4/mmm", "property": "plasma frequency and Fermi velocity", "method": {"name": "r²SCAN", "program": "The DFT code and BoltzTraP2 26.3.1", "known_error": "In our tests on 28 metals, its plasma frequencies missed the measured ones by 13% in the median and were mostly too high, most of all in the magnets Fe and FeSn, at 1.7 and 2.6 times the measured."}, "notes": ["BoltzTraP2 interpolated the bands from 448 irreducible k-points. The sums over the Fermi surface are at 300 K, without spin–orbit coupling. The plasma frequency is Drude's, unscreened. All electrons are taken to have one mean free path λ, which isn't calculated. Correlations that make electrons heavier are left out.", "These are the figures of the magnetic order that is given, and can change much with that order.", "The remaining notes are on the crystal's structure and ground state.", "r²SCAN can give a metal moments that are too large, or that the real one lacks, and can choose the wrong order."], "values": {"plasma_frequency_eV": 3.41, "rms_fermi_velocity_1e5_m_per_s": 4.25, "resistivity_times_mean_free_path_1e-16_ohm_m2": 19.6, "lowest_plasma_frequency_eV": 3.0, "highest_plasma_frequency_eV": 4.11, "resistivity_times_mean_free_path_along_best_axis_1e-16_ohm_m2": 14.2, "resistivity_times_mean_free_path_along_worst_axis_1e-16_ohm_m2": 24.1}, "structure": {"cell": {"a": 3.95, "c": 3.492}, "sites": [["V", "1a", 0, 0, 0], ["Cu", "1c", 0.5, 0.5, 0], ["Al", "2e", 0, 0.5, 0.5]], "relaxed_in": "r²SCAN", "starting_structure": "a calculated one from the Alexandria database"}, "ground_state": {"method": "r²SCAN", "program": "dft", "energy_above_hull_meV_per_atom": 0, "magnetic_order": "antiferromagnetic"}, "notes_on_the_results": {"notes": ["The plasma frequency is 3.00 eV in the ab plane and 4.11 along c, with a root mean square of 3.41. On their own k-mesh, these sums have 0.34 states per eV and atom at the Fermi level.", "The resistivity times λ is 24.1 × 10⁻¹⁶ Ω m² in the ab plane and 14.2 along c, with a harmonic mean of 19.6."]}, "run_times": {"this_property": ["r²SCAN single point with band energies, 5 runs (8 atoms, 784 k-points, spin-polarised): from 10 s (bands at 80 k-points) to 21 s (bands at 320 k-points) on 16 vCPUs (AMD EPYC), summing to 79 s.", "BoltzTraP2, band interpolation and Boltzmann transport, 3 runs (8 atoms, 10 bands): from 8 s (195 irreducible k-points) to 9 s (80 irreducible k-points) on 4 vCPUs (AMD EPYC), summing to 25 s.", "Together these used 23 vCPU-minutes."]}}